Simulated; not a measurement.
{"molecule": "MoCl3Br2", "what": "How dibromotrichloromolybdenum ionises, takes up an electron and breaks into ions, in the gas", "formula": "Br2Cl3Mo", "about": "Each species is calculated as one molecule in vacuum, in its lowest form found. Molecules are chosen to fill series, and some have never been made.", "series": ["The ions of MCl3Br2, in the gas", "The ions of MoCl3X2, in the gas", "The ions of MoClₙBr2, in the gas", "The ions of MoCl₅₋ₙBrₙ, in the gas", "The ions of MoCl3Brₙ, in the gas", "Ions by the loss of Cl from MCl3Br2, in the gas", "Ions by the loss of Cl from MoCl3X2, in the gas", "Ions by the loss of Cl from MoClₙBr2, in the gas", "Ions by the loss of Cl from MoCl₅₋ₙBrₙ, in the gas", "Ions by the loss of Cl from MoCl3Brₙ, in the gas", "Ions by the loss of Br from MCl3Br2, in the gas", "Ions by the loss of X from MoCl3X2, in the gas", "Ions by the loss of Br from MoClₙBr2, in the gas", "Ions by the loss of Br from MoCl₅₋ₙBrₙ, in the gas"], "method": {"program": "PySCF 2.15.1, with density fitting. Our own code converges most of its orbitals, by direct minimisation, moves the atoms, and does some of its sums in a faster order.", "structures": "Relaxed in ωB97X-D3(BJ) and def2-TZVP (def2-SVP on C and H past 12 atoms), with core potentials beyond Kr, and with diffuse s and p functions for an anion. Differences of its forces gave the harmonic vibrations. Hirshfeld's charges and spins rest on spherical, spin-restricted Hartree–Fock atoms in their ground configurations, with fractional fillings.", "search": "A neutral's shapes, conformers and spins were searched with the learned potential OrbMol-v2, and then with DFT. Each ion was relaxed in its likely spins, first in def2-SVP, from the neutral's structure, from forms that the potential proposed and, with up to 8 atoms, from stretched and bent ones. It's the lowest form that any start reached, even if its bonds changed. Other isomers weren't searched for, and may lie lower.", "energies": "Differences of single points on those structures, with all electrons and scalar relativity (X2C), in x2c-TZVPPall with diffuse s, p and d functions (on H, x2c-TZVPall with a diffuse s). Each electronic state is the lowest found in ωB97X-D3(BJ), and the other methods start from it. Open shells are unrestricted, and so is a singlet where that was found to lower it. The main method is ωB97M-V, whose VV10 term is added after convergence, and B2GP-PLYP is a double hybrid. Each species has the spin that is lowest in ωB97M-V, unless all three other functionals put another lower. PBE0, and r²SCAN more so, tend to spread a hole or an extra electron too widely, which makes such ions too stable. An anion counts only if it holds its electron, in ωB97M-V and at its own structure, since the energy of one that doesn't depends on the basis.", "CCSD(T)": "On BHandHLYP's determinant of the same state, in x2c-QZVPPall with diffuse s to f functions (on H, x2c-TZVPPall with diffuse s and p). The empty orbitals are cut to the natural ones with fillings over about 10⁻⁴, and MP2 adds the rest. The valence is correlated, with the outer core of groups 1 to 12 and the filled d shell of groups 13 and 14. It isn't extrapolated to a complete basis.", "shared_terms": "Every method's value includes the same spin–orbit shift, from two-component X2C with Boettger's screening, in a split-valence basis, with 30% exact and 70% non-collinear Slater exchange, whose spin part is scaled where a transition metal's spin would otherwise change. In tests that scaling itself lowered a state by up to 0.14 eV (2% of an ionisation energy), and which states had it isn't recorded. The shift can also miss much of a degenerate level's lowering, which matters most in small radicals of heavy metals. Adiabatic values and thresholds are for 0 K, with the same unscaled zero-point energies. Vertical ones have none. An affinity is positive where the anion lies below the neutral."}, "checks_against_measurements": ["On 24 measured vertical ionisation energies of transition metals' compounds (d⁰ and d¹⁰ halides and oxides, metallocenes and two carbonyls), ωB97M-V is off by a mean of 0.22 eV (2.3%), which passes the limit of 5% that was set beforehand, as do its trends. It had no case like this one, so this counts as unchecked.", "On 23 measured adiabatic ionisation energies of transition metals' compounds (small oxides, carbonyls, Cp compounds and three monofluorides), ωB97M-V is off by a mean of 0.22 eV (2.9%), which passes the limit of 5% that was set beforehand, as do its trends. It had no case like this one, so this counts as unchecked.", "On 36 measured adiabatic electron affinities of transition metals' compounds (mostly oxides and carbonyls, with only two halides), ωB97M-V is off by a mean of 0.20 eV (9.8%), which passes the limit of 12% that was set beforehand, as do its trends. It had no case like this one, so this counts as unchecked.", "On 14 measured vertical detachment energies (two thirds of them of metal halides' closed-shell anions), ωB97M-V is off by a mean of 0.13 eV (2.7%), but that is too few to judge. It gave no value for 1 more. Its mean signed error is -2.0%, and its largest is 0.22 eV. Its differences between related molecules are 17% off, and 5 of the 5 that are clearly not zero have the right sign. The other methods' mean errors are PBE0-D3(BJ) 11.1% on 14, r²SCAN-D4 15.0% on 14, B2GP-PLYP-D3(BJ) 5.4% on 14, CCSD(T) 1.2% on 14.", "On 16 measured thresholds of dissociative ionisation (of halomethanes, three hydrides and three carbonyls), ωB97M-V is off by a mean of 0.25 eV (2.1%), which passes the limit of 3% that was set beforehand, as do its trends. It had no case like this one, so this counts as unchecked.", "Vertical affinities and the other thresholds have no check of their own."], "check_of_the_search": "120 of these molecules, of up to 25 atoms, were drawn at random and calculated again from other starts, with twice the search. Of 63 main-group ones, 59 kept their ionisation energies and adiabatic affinity within 0.05 eV (about 0.5% of an ionisation energy), and in 1 a value changed by over 0.2 eV or only one search found the ion. Of 57 with a transition metal, 54 kept their ionisation energies and adiabatic affinity within 0.05 eV (about 0.5% of an ionisation energy), and in none a value changed by over 0.2 eV or only one search found the ion.", "check_in_a_second_code": "Psi4 1.11 repeated ωB97M-V's single points for 56 small molecules drawn at random, from its own first guess and with no search for the electronic state. Of 99 adiabatic ionisation energies and affinities, 88 agree within 0.02 eV (about 0.2% of an ionisation energy, or 1% of an affinity), and 9 differ by over 0.1 eV. In 8 of those Psi4's total energies are the higher, as they would be if it stopped in a higher state. The median difference is 0.3 meV. ", "doubts": ["Some of these results are doubtful; see the notes after them."], "ionisation": {"vertical_ionisation_energy": {"eV": {"ωB97M-V": 9.38, "PBE0-D3(BJ)": 9.04, "r²SCAN-D4": 8.68, "B2GP-PLYP-D3(BJ)": 8.64, "CCSD(T)": 8.97}, "agreement": "They agree on its sign, and span 0.74 eV (8% of ωB97M-V's).", "of_which_eV": {"spin–orbit": 0.0}}, "adiabatic_ionisation_energy": {"eV": {"ωB97M-V": 9.29, "PBE0-D3(BJ)": 8.97, "r²SCAN-D4": 8.7, "B2GP-PLYP-D3(BJ)": 8.65, "CCSD(T)": 8.97}, "agreement": "They agree on its sign, and span 0.64 eV (7% of ωB97M-V's).", "of_which_eV": {"zero-point": 0.01, "spin–orbit": 0.0}}, "the_ion's_relaxation_from_the_neutral's_structure_in_ωB97M-V_eV": -0.1, "the_orbital_that_is_emptied_in_ωB97M-V": {"percent_on": {"Mo 4d": 62, "Cl 3p": 21, "Br 4p": 15}, "rms_radius_Å": 1.7, "without_that_electron_it_is_a": "singlet"}}, "attachment": {"vertical_electron_affinity": {"eV": {"ωB97M-V": 3.9, "PBE0-D3(BJ)": 3.64, "r²SCAN-D4": 3.38, "B2GP-PLYP-D3(BJ)": 3.45, "CCSD(T)": 3.68}, "agreement": "They agree on its sign, and span 0.52 eV (13% of ωB97M-V's).", "of_which_eV": {"spin–orbit": -0.01}}, "adiabatic_electron_affinity": {"eV": {"ωB97M-V": 4.46, "PBE0-D3(BJ)": 4.16, "r²SCAN-D4": 3.96, "B2GP-PLYP-D3(BJ)": 3.97, "CCSD(T)": 4.23}, "agreement": "They agree on its sign, and span 0.50 eV (11% of ωB97M-V's).", "of_which_eV": {"zero-point": 0.02, "spin–orbit": -0.02}}, "anion's_vertical_detachment_energy": {"eV": {"ωB97M-V": 4.58, "PBE0-D3(BJ)": 4.23, "r²SCAN-D4": 3.91, "B2GP-PLYP-D3(BJ)": 4.02, "CCSD(T)": 4.28}, "agreement": "They agree on its sign, and span 0.67 eV (15% of ωB97M-V's).", "of_which_eV": {"spin–orbit": -0.09}}, "the_ion's_relaxation_from_the_neutral's_structure_in_ωB97M-V_eV": -0.55, "the_extra_electron's_orbital_in_the_relaxed_anion_in_ωB97M-V": {"percent_on": {"Mo 4d": 62, "Br 4p": 24, "Cl 3p": 12}, "rms_radius_Å": 1.8, "without_that_electron_it_is_a": "doublet"}}, "breaking": {"a_threshold_is": "The least energy that an electron has to bring, for two parts at rest in their lowest forms. An ion can appear later than that, since no barrier or rate of breaking is calculated, and attachment happens only at the molecule's resonances, which aren't calculated either. A negative threshold means that the step gives out energy. To break a bond into neutrals or an ion pair, an electron usually has to excite the molecule first, which can take several eV more than the energy given. Only the breaks that are listed were calculated, and another, such as one within a ligand or the loss of H2 or HX, may need less.", "breaks": [{"parts": [{"species": "MoCl2Br2", "name": "dibromodichloromolybdenum", "spins": {"MoCl2Br2": "triplet", "MoCl2Br2⁺": "doublet", "MoCl2Br2⁻": "quartet"}, "in_ωB97M-V_eV": {"adiabatic ionisation energy": 8.78, "adiabatic electron affinity": 3.01}}, {"species": "Cl", "name": "chlorine atom", "spins": {"Cl": "doublet", "Cl⁺": "triplet", "Cl⁻": "singlet"}, "in_ωB97M-V_eV": {"adiabatic ionisation energy": 12.99, "adiabatic electron affinity": 3.59}}], "thresholds": [{"bond dissociation energy at 0 K": "MoCl3Br2 → MoCl2Br2 + Cl", "eV": {"ωB97M-V": 1.68, "PBE0-D3(BJ)": 1.85, "r²SCAN-D4": 2.05, "B2GP-PLYP-D3(BJ)": 2.04, "CCSD(T)": 1.86}, "agreement": "They agree on its sign, and span 0.37 eV (22% of ωB97M-V's).", "of_which_eV": {"zero-point": -0.05, "spin–orbit": -0.03}}, {"dissociative ionisation": "e⁻ + MoCl3Br2 → MoCl2Br2⁺ + Cl + 2 e⁻", "eV": {"ωB97M-V": 10.47, "PBE0-D3(BJ)": 10.44, "r²SCAN-D4": 10.45, "B2GP-PLYP-D3(BJ)": 10.37, "CCSD(T)": 10.43}, "agreement": "They agree on its sign, and span 0.10 eV (1% of ωB97M-V's).", "of_which_eV": {"zero-point": -0.03, "spin–orbit": -0.04}, "dissociation_energy_of_MoCl3Br2⁺_into_these_in_ωB97M-V_eV": 1.17}, {"dissociative ionisation": "e⁻ + MoCl3Br2 → MoCl2Br2 + Cl⁺ + 2 e⁻", "eV": {"ωB97M-V": 14.67, "PBE0-D3(BJ)": 14.83, "r²SCAN-D4": 15.08, "B2GP-PLYP-D3(BJ)": 14.93, "CCSD(T)": 14.76}, "agreement": "They agree on its sign, and span 0.41 eV (3% of ωB97M-V's).", "of_which_eV": {"zero-point": -0.05, "spin–orbit": 0.0}, "dissociation_energy_of_MoCl3Br2⁺_into_these_in_ωB97M-V_eV": 5.37}, {"dissociative attachment": "e⁻ + MoCl3Br2 → MoCl2Br2⁻ + Cl", "eV": {"ωB97M-V": -1.33, "PBE0-D3(BJ)": -0.91, "r²SCAN-D4": -0.55, "B2GP-PLYP-D3(BJ)": -0.63, "CCSD(T)": -1.02}, "agreement": "They agree on its sign, and span 0.78 eV (59% of ωB97M-V's).", "of_which_eV": {"zero-point": -0.07, "spin–orbit": -0.02}, "dissociation_energy_of_MoCl3Br2⁻_into_these_in_ωB97M-V_eV": 3.13}, {"dissociative attachment": "e⁻ + MoCl3Br2 → MoCl2Br2 + Cl⁻", "eV": {"ωB97M-V": -1.91, "PBE0-D3(BJ)": -1.67, "r²SCAN-D4": -1.52, "B2GP-PLYP-D3(BJ)": -1.46, "CCSD(T)": -1.66}, "agreement": "They agree on its sign, and span 0.45 eV (24% of ωB97M-V's).", "of_which_eV": {"zero-point": -0.05, "spin–orbit": 0.01}, "dissociation_energy_of_MoCl3Br2⁻_into_these_in_ωB97M-V_eV": 2.56}, {"ion pair": "e⁻ + MoCl3Br2 → MoCl2Br2⁺ + Cl⁻ + e⁻", "eV": {"ωB97M-V": 6.88, "PBE0-D3(BJ)": 6.92, "r²SCAN-D4": 6.88, "B2GP-PLYP-D3(BJ)": 6.86, "CCSD(T)": 6.91}, "agreement": "They agree on its sign, and span 0.06 eV (1% of ωB97M-V's).", "of_which_eV": {"zero-point": -0.03, "spin–orbit": 0.0}}]}, {"parts": [{"species": "MoCl3Br", "name": "bromotrichloromolybdenum", "spins": {"MoCl3Br": "triplet", "MoCl3Br⁺": "doublet", "MoCl3Br⁻": "quartet"}, "in_ωB97M-V_eV": {"adiabatic ionisation energy": 8.87, "adiabatic electron affinity": 2.96}}, {"species": "Br", "name": "bromine atom", "spins": {"Br": "doublet", "Br⁺": "triplet", "Br⁻": "singlet"}, "in_ωB97M-V_eV": {"adiabatic ionisation energy": 11.71, "adiabatic electron affinity": 3.23}}], "thresholds": [{"bond dissociation energy at 0 K": "MoCl3Br2 → MoCl3Br + Br", "eV": {"ωB97M-V": 0.99, "PBE0-D3(BJ)": 1.27, "r²SCAN-D4": 1.47, "B2GP-PLYP-D3(BJ)": 1.52, "CCSD(T)": 1.27}, "agreement": "They agree on its sign, and span 0.53 eV (54% of ωB97M-V's).", "of_which_eV": {"zero-point": -0.04, "spin–orbit": -0.13}}, {"dissociative ionisation": "e⁻ + MoCl3Br2 → MoCl3Br⁺ + Br + 2 e⁻", "eV": {"ωB97M-V": 9.86, "PBE0-D3(BJ)": 9.96, "r²SCAN-D4": 9.97, "B2GP-PLYP-D3(BJ)": 9.98, "CCSD(T)": 9.94}, "agreement": "They agree on its sign, and span 0.12 eV (1% of ωB97M-V's).", "of_which_eV": {"zero-point": -0.03, "spin–orbit": -0.15}, "dissociation_energy_of_MoCl3Br2⁺_into_these_in_ωB97M-V_eV": 0.57}, {"dissociative ionisation": "e⁻ + MoCl3Br2 → MoCl3Br + Br⁺ + 2 e⁻", "eV": {"ωB97M-V": 12.7, "PBE0-D3(BJ)": 13.02, "r²SCAN-D4": 13.29, "B2GP-PLYP-D3(BJ)": 13.19, "CCSD(T)": 12.94}, "agreement": "They agree on its sign, and span 0.59 eV (5% of ωB97M-V's).", "of_which_eV": {"zero-point": -0.04, "spin–orbit": -0.19}, "dissociation_energy_of_MoCl3Br2⁺_into_these_in_ωB97M-V_eV": 3.41}, {"dissociative attachment": "e⁻ + MoCl3Br2 → MoCl3Br⁻ + Br", "eV": {"ωB97M-V": -1.97, "PBE0-D3(BJ)": -1.44, "r²SCAN-D4": -1.07, "B2GP-PLYP-D3(BJ)": -1.14, "CCSD(T)": -1.57}, "agreement": "They agree on its sign, and span 0.90 eV (46% of ωB97M-V's).", "of_which_eV": {"zero-point": -0.06, "spin–orbit": -0.13}, "dissociation_energy_of_MoCl3Br2⁻_into_these_in_ωB97M-V_eV": 2.5}, {"dissociative attachment": "e⁻ + MoCl3Br2 → MoCl3Br + Br⁻", "eV": {"ωB97M-V": -2.24, "PBE0-D3(BJ)": -1.99, "r²SCAN-D4": -1.85, "B2GP-PLYP-D3(BJ)": -1.72, "CCSD(T)": -1.99}, "agreement": "They agree on its sign, and span 0.52 eV (23% of ωB97M-V's).", "of_which_eV": {"zero-point": -0.04, "spin–orbit": 0.02}, "dissociation_energy_of_MoCl3Br2⁻_into_these_in_ωB97M-V_eV": 2.22}, {"ion pair": "e⁻ + MoCl3Br2 → MoCl3Br⁺ + Br⁻ + e⁻", "eV": {"ωB97M-V": 6.63, "PBE0-D3(BJ)": 6.7, "r²SCAN-D4": 6.64, "B2GP-PLYP-D3(BJ)": 6.74, "CCSD(T)": 6.68}, "agreement": "They agree on its sign, and span 0.11 eV (2% of ωB97M-V's).", "of_which_eV": {"zero-point": -0.03, "spin–orbit": 0.01}}]}], "notes": ["In ωB97M-V the lowest dissociative ionisation here is e⁻ + MoCl3Br2 → MoCl3Br⁺ + Br + 2 e⁻, at 9.86 eV. It's the lowest in the other methods too.", "In ωB97M-V the lowest dissociative attachment here is e⁻ + MoCl3Br2 → MoCl3Br + Br⁻, at -2.24 eV. It's the lowest in the other methods too."]}, "structures": [{"species": "MoCl3Br2", "spin": "doublet", "⟨S²⟩_in_ωB97M-V": 0.76, "starts_relaxed": {"by the learned potential": 16, "by DFT": 9}, "in_ωB97X-D3(BJ)": {"parts": [{"part": "Mo", "count": 1, "Hirshfeld_charge_e": 0.6, "Hirshfeld_spin": 0.82}, {"part": "Cl", "count": 2, "distances_Å": {"Mo–Cl": 2.274}, "Hirshfeld_charge_e": -0.18, "Hirshfeld_spin": 0.07}, {"part": "Cl", "count": 1, "distances_Å": {"Mo–Cl": 2.179}, "Hirshfeld_charge_e": -0.04, "Hirshfeld_spin": -0.01}, {"part": "Br", "count": 2, "distances_Å": {"Mo–Br": 2.381}, "Hirshfeld_charge_e": -0.1, "Hirshfeld_spin": 0.03}], "angles_degrees": {"Br–Mo–Br": [126], "Br–Mo–Cl": [87, 117], "Cl–Mo–Cl": [97, 165]}, "zero_point_energy_eV": 0.169, "harmonic_wavenumbers_cm⁻¹": "20 83 132 144 162 163 167 253 344 374 413 472", "atoms_Å": "Mo 0.000 0.000 0.000; Cl 2.109 0.658 -0.538; Cl -0.932 0.469 -1.913; Cl -1.863 -0.783 1.042; Br 0.031 1.720 1.645; Br 0.901 -2.187 0.266"}}, {"species": "MoCl3Br2⁺", "spin": "singlet", "spins_relaxed": ["singlet", "triplet"], "electronic_energies_of_other_low_spins_over_this_one_eV": {"triplet": {"ωB97M-V": 0.14, "PBE0-D3(BJ)": 0.31, "r²SCAN-D4": 0.58, "B2GP-PLYP-D3(BJ)": 0.76}}, "starts_relaxed": {"by the learned potential": 44, "by DFT": 20}, "in_ωB97X-D3(BJ)": {"parts": [{"part": "Mo", "count": 1, "Hirshfeld_charge_e": 0.72}, {"part": "Cl", "count": 2, "distances_Å": {"Mo–Cl": 2.216}, "Hirshfeld_charge_e": 0.0}, {"part": "Cl", "count": 1, "distances_Å": {"Mo–Cl": 2.203}, "Hirshfeld_charge_e": 0.01}, {"part": "Br", "count": 1, "distances_Å": {"Mo–Br": 2.276}, "Hirshfeld_charge_e": 0.18}, {"part": "Br", "count": 1, "distances_Å": {"Mo–Br": 2.351}, "Hirshfeld_charge_e": 0.08}], "angles_degrees": {"Br–Mo–Br": [111], "Br–Mo–Cl": [86, 99, 112, 137], "Cl–Mo–Cl": [87, 161]}, "zero_point_energy_eV": 0.179, "harmonic_wavenumbers_cm⁻¹": "23 80 128 136 154 161 236 275 373 399 458 464", "atoms_Å": "Mo 0.000 0.000 0.000; Cl 1.922 0.449 -1.007; Cl -0.985 0.758 -1.819; Cl -1.935 -0.962 0.493; Br 0.078 1.555 1.660; Br 1.005 -2.007 0.698"}}, {"species": "MoCl3Br2⁻", "spin": "triplet", "⟨S²⟩_in_ωB97M-V": 2.01, "spins_relaxed": ["singlet", "triplet"], "electronic_energies_of_other_low_spins_over_this_one_eV": {"singlet": {"ωB97M-V": 0.48, "PBE0-D3(BJ)": 0.47, "r²SCAN-D4": 0.48, "B2GP-PLYP-D3(BJ)": 0.45, "note": "This is a mixture of spins (⟨S²⟩ is 1.00 in ωB97M-V), so the pure singlet's gap may differ much. It's probably about twice as large."}}, "starts_relaxed": {"by the learned potential": 44, "by DFT": 18}, "in_ωB97X-D3(BJ)": {"parts": [{"part": "Mo", "count": 1, "Hirshfeld_charge_e": 0.48, "Hirshfeld_spin": 1.64}, {"part": "Cl", "count": 3, "distances_Å": {"Mo–Cl": 2.259}, "Hirshfeld_charge_e": -0.23, "Hirshfeld_spin": 0.05}, {"part": "Br", "count": 2, "distances_Å": {"Mo–Br": 2.526}, "Hirshfeld_charge_e": -0.39, "Hirshfeld_spin": 0.1}], "angles_degrees": {"Br–Mo–Br": [180], "Br–Mo–Cl": [90], "Cl–Mo–Cl": [120]}, "zero_point_energy_eV": 0.153, "harmonic_wavenumbers_cm⁻¹": "65 66 126 126 132 133 142 189 262 371 425 426", "atoms_Å": "Mo 0.000 0.000 0.000; Cl 2.204 0.405 0.281; Cl -0.988 0.490 -1.971; Cl -1.213 -0.889 1.687; Br -0.535 2.322 0.839; Br 0.533 -2.322 -0.841"}}], "notes_on_the_results": {"doubts": ["ωB97M-V is 0.41 eV from CCSD(T) for the vertical ionisation energy (and over 0.35 eV for 1 threshold), so the main value is unsure.", "CCSD(T) is unsure, since its triples move it by 0.90 eV for e⁻ + MoCl3Br2 → MoCl3Br⁻ + Br (and over 0.6 eV for the vertical ionisation energy and 3 more thresholds).", "The triplet of MoCl3Br2⁺ lies too close to its singlet to be sure of its spin."]}, "run_times": ["search over shapes, conformers and spins, with the learned potential OrbMol-v2, 3 runs (5 to 6 atoms): 9 to 13 s each on 4 vCPUs (Intel Xeon).", "ωB97X-D3(BJ) relaxations of a neutral species, with its vibrations, and its single points in four functionals and with spin–orbit coupling, and its ions at that structure, its Hartree–Fock orbitals and its dipole in small fields, in PySCF, 3 runs (5 to 6 atoms): 908 to 4,297 s each on 8 vCPUs (AMD EPYC, Intel Xeon).", "CCSD(T) in a quadruple-zeta basis, in PySCF, 6 runs (6 atoms): 750 to 7,913 s each on 32 vCPUs (AMD EPYC, Intel Xeon).", "search over the ions' shapes, conformers and spins, with the learned potential OrbMol-v2, 3 runs (5 to 6 atoms): 18 to 44 s each on 4 vCPUs (AMD EPYC, Intel Xeon).", "ωB97X-D3(BJ) relaxations of a cation, with its vibrations, and its single points in four functionals and with spin–orbit coupling, in PySCF, 3 runs (5 to 6 atoms): 1,231 to 4,950 s each on 8 vCPUs (AMD EPYC, Intel Xeon).", "ωB97X-D3(BJ) relaxations of an anion, with its vibrations, and its single points in four functionals and with spin–orbit coupling, in PySCF, 3 runs (5 to 6 atoms): 1,574 to 3,849 s each on 8 vCPUs (AMD EPYC, Intel Xeon).", "CCSD(T) in a quadruple-zeta basis, in PySCF, 12 runs (5 atoms): 1,500 to 5,202 s each on 16 vCPUs (AMD EPYC, Intel Xeon).", "ωB97X-D3(BJ) relaxations of a neutral species, with its vibrations, and its single points in four functionals and with spin–orbit coupling, and its ions at that structure, its Hartree–Fock orbitals and its dipole in small fields, in PySCF, 2 runs (1 atoms): 18 to 20 s each on 4 vCPUs (AMD EPYC).", "CCSD(T) in a quadruple-zeta basis, in PySCF, 6 runs (1 atoms): 6 to 16 s each on 4 vCPUs (AMD EPYC).", "ωB97X-D3(BJ) relaxations of a cation, with its vibrations, and its single points in four functionals and with spin–orbit coupling, in PySCF, 2 runs (1 atoms): 14 to 17 s each on 4 vCPUs (AMD EPYC).", "ωB97X-D3(BJ) relaxations of an anion, with its vibrations, and its single points in four functionals and with spin–orbit coupling, in PySCF, 2 runs (1 atoms): 13 to 22 s each on 4 vCPUs (AMD EPYC)."]}